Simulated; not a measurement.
{"formula": "BaRh2Ge4S6", "space_group": "Pbca", "property": "self-trapping of a carrier as a small polaron", "of": {"carrier": "hole"}, "method": {"name": "r²SCAN supercell at one k-point, searched from several distortions in PBEsol, with the carrier's self-interaction avoided by taking its energy from an orbital of the distorted, neutral cell and its forces from a run with a twentieth of it", "program": "VASP 6.6.1, with our DFT code for the permittivities", "known_error": "In 34 cases in oxides and halides, of which only three were free holes, it agreed with measurement on whether a carrier traps itself."}, "notes": ["Only a few of the crystal's bonds and sites were distorted, so a trap elsewhere isn't ruled out.", "The remaining notes are on the crystal's structure and ground state.", "The gap in r²SCAN is typically 20 to 30% too narrow, by our tests."], "structure": {"cell": {"a": 5.93, "b": 29.333, "c": 5.989}, "sites": [["Ba", "4a", 0, 0, 0], ["Rh", "8c", 0.0126, 0.2005, 0.4953], ["Ge", "8c", 0.0815, 0.6234, 0.9187], ["Ge", "8c", 0.1101, 0.6841, 0.3799], ["S", "8c", 0.0041, 0.5516, 0.0044], ["S", "8c", 0.0119, 0.1135, 0.9625], ["S", "8c", 0.1258, 0.2233, 0.8813]], "relaxed_in": "r²SCAN", "starting_structure": "a measured one from the Crystallography Open Database"}, "values": {"trapping_energy_eV": 0.0}, "ground_state": {"method": "r²SCAN", "program": "our DFT code", "energy_above_hull_meV_per_atom": 13, "magnetic_order": "none"}, "notes_on_the_results": {"notes": ["The supercell has 104 atoms, and its images lie 8.4 Å apart. In that cell, at one mean-value k-point, away from Γ, VASP relaxed four starting distortions with PBEsol, in which none bound the hole, and then the likeliest of them with r²SCAN. In r²SCAN, at that k-point, the undistorted cell's highest filled orbital is 43% on S, 37% on Rh and 20% on Ge, counting only what lies within spheres about the atoms.", "No self-trapped hole was found. From the likeliest starting structure it spread too far to count as localised in both functionals, even when the forces that it exerts on the atoms were artificially increased. So the trapping energy is given as 0. A large polaron, wider than the cell, isn't ruled out.", "A starting distortion around a single atom was calculated for Rh, S and Ge, and for no other element. A lower state may have been missed, since the starting structures covered one of the three sites of S. Much of the valence-band top lies on Rh."]}, "run_times": {"this_property": ["Our DFT code, r²SCAN single point (52 atoms, 18 k-points): 15 s on 16 vCPUs (AMD EPYC).", "Our DFT code, r²SCAN DFPT Γ-point phonons, permittivity and Born charges with their ground state (52 atoms, 25 k-points, further k-points of its own for the field's response): 12 min on 16 vCPUs (AMD EPYC).", "pydefect, finite-size charge corrections: 5 s on 4 vCPUs (AMD EPYC)."]}}